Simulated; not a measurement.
{"formula": "Cu3SeS", "space_group": "P6_3mc", "property": "relaxed structure and formation energy", "method": {"name": "r²SCAN", "program": "dft", "known_error": "On compounds other than oxides and halides in our tests, it missed measured formation enthalpies by 0.06 eV per atom and volumes by 1.6% on average. Its competing phases and elements may have used any of our builds. Put on one zero, their energies agreed within 0.13 meV per atom in nine of ten, but about one magnetic run in fifty ended in another state."}, "notes": ["A learned potential took the relaxation's first steps, and DFT finished it. No distortion of lower symmetry was looked for, except any that an order of spins or orbitals brings, so the crystal may be unstable against one.", "The hull is built from a list of measured and predicted phases of these elements, in the same method. Most of those were relaxed by a learned potential and then loosely by DFT, which in a few left the potential's cell as it was.", "In our tests the cohesive energies of 22 transition metals missed by 0.4 eV per atom on average, and a compound carries its elements' errors in proportion.", "The states at the Fermi level are averaged over about 0.1 eV.", "A label such as Cu1 counts that element's sites, in the structure's order.", "The formation energy is relative to fcc Cu, trigonal Se and orthorhombic S₈.", "Our list of phases has no other structure of this formula, so none was compared."], "structure": {"cell": {"a": 3.84, "c": 13.228}, "sites": [["Cu", "2a", 0, 0, 0], ["Cu", "2b", "1/3", "2/3", 0.1253], ["Cu", "2b", "1/3", "2/3", 0.7864], ["Se", "2a", 0, 0, 0.2068], ["S", "2b", "1/3", "2/3", 0.9543]], "relaxed_in": "r²SCAN", "before_relaxation": {"source": "a calculated one from the Alexandria database", "space_group": "P6_3mc", "cell": {"a": 3.854, "c": 13.465}, "sites": [["Cu", "2a", 0, 0, 0], ["Cu", "2b", "1/3", "2/3", 0.1239], ["Cu", "2b", "1/3", "2/3", 0.7881], ["Se", "2a", 0, 0, 0.2076], ["S", "2b", "1/3", "2/3", 0.9545]]}}, "values": {"formation_energy_eV_per_atom": -0.178, "energy_above_hull_meV_per_atom": 51, "cohesive_energy_eV_per_atom": 3.61, "band_gap_eV": 0.0, "states_at_fermi_level_per_eV_per_atom": 0.57, "unenhanced_sommerfeld_coefficient_mJ_per_K2_per_mol_of_atoms": 1.34, "density_g_per_cm3": 5.93, "volume_Å3_per_atom": 16.89, "magnetic_order": "none", "dimensions_of_bonding": 3, "is_polar": true, "nearest_neighbours_Å": {"Cu–S": 2.22, "Cu–Se": 2.45}, "neighbours": {"Cu1": "3 S at 2.30 Å, 1 Se at 2.74 Å and 3 Cu at 2.77 Å [CuS₃Se tetrahedron, angles 105 to 113°]", "Cu2": "1 S at 2.26 Å, 3 Se at 2.47 Å and 3 Cu at 2.77 Å [CuSSe₃ tetrahedron, angles 102 to 116°]", "Cu3": "1 S at 2.22 Å and 3 Se at 2.45 Å [CuSSe₃ tetrahedron, angles 103 to 115°]", "Se": "7 Cu (3 at 2.45, 3 at 2.47 and 1 at 2.74 Å)", "S": "5 Cu (1 at 2.22, 1 at 2.26 and 3 at 2.30 Å)"}, "lowest_mixture_of_other_formulas": [{"formula": "Cu3S2", "space_group": "P-42_1m", "share_of_atoms": 0.5, "formation_energy_eV_per_atom": -0.267, "structure_is_by_analogy": true}, {"formula": "Cu3Se2", "space_group": "P-42_1m", "share_of_atoms": 0.5, "formation_energy_eV_per_atom": -0.191, "structure_is_from": "the Materials Project"}], "energy_above_that_mixture_meV_per_atom": 51}, "notes_on_the_results": {"notes": ["Through its 1 Se and 3 S, Cu1 shares edges with 3 Cu, and corners with 12 Cu (Cu–S/Se–Cu 105 to 115°). Through its 3 Se and 1 S, Cu2 shares edges with 6 Cu, and corners with 10 Cu (Cu–Se/S–Cu 102 to 180°). Through its 3 Se and 1 S, Cu3 shares edges with 3 Cu, and corners with 16 Cu (Cu–S/Se–Cu 103 to 180°).", "No lower state came from starting with parallel or opposed spins. The first, coarse run had moments, which died in the relaxation."]}, "run_times": {"relaxation_and_ground_state": ["The learned potential PET-MAD, first guess at the structure, which DFT may not use (10 atoms): 20 s on 4 vCPUs (AMD EPYC).", "r²SCAN single point, 10 runs (10 atoms): from 11 s (243 k-points, light settings) to 28 s (676 k-points) on 4 vCPUs (AMD EPYC), summing to 3.4 min.", "r²SCAN single point, 2 runs (20 atoms, 150 k-points, spin-polarised, light settings): 25 to 30 s each on 16 vCPUs (AMD EPYC).", "r²SCAN relaxation, 3 runs (10 atoms): from 15 s (300 k-points, spin-polarised, 5 steps) to 20 s (676 k-points, 4 steps) on 16 vCPUs (AMD EPYC), summing to 52 s.", "r²SCAN single point with band energies (10 atoms, 300 k-points, bands at 123 k-points): 13 s on 16 vCPUs (AMD EPYC).", "Together these used 47 vCPU-minutes."]}}